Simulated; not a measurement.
{"formula": "CaAl2Si6O16", "space_group": "P1", "property": "piezoelectric response", "method": {"name": "r²SCAN, from the Berry phases and stresses of strained cells, the Born charges and the vibrations at Γ, at 0 K", "program": "dft", "known_error": "In our tests of r²SCAN on three crystals like wurtzite, d₃₃ was 2 to 20% from the measured one, and a soft crystal's coefficients, or those whose electrons' and atoms' parts largely cancel, can be much further off."}, "notes": ["The coefficients are the independent ones of one domain, in Voigt's notation, with x along a and y in the plane of a and b. e is for a held strain, and d for a free crystal. Both change sign in the inverted crystal.", "The remaining notes are on the crystal's structure and ground state.", "The gap in r²SCAN is typically 20 to 30% too narrow, by our tests."], "caution": "Some of these results are doubtful; see the notes after them.", "values": {"largest_longitudinal_e_C_per_m2": 0.51, "largest_longitudinal_d_pC_per_N": null, "largest_shear_d_pC_per_N": null, "size_of_hydrostatic_d_pC_per_N": null, "largest_longitudinal_g_mV_m_per_N": null, "largest_thickness_coupling_k2_percent": 8.4, "largest_shear_thickness_coupling_k2_percent": null, "largest_clamped_film_e31f_C_per_m2": null, "largest_harvesting_figure_GPa": null, "e_C_per_m2": {"e11": -0.14, "e12": -0.19, "e13": -0.01, "e14": -0.01, "e15": -0.01, "e16": -0.18, "e21": -0.18, "e22": -0.38, "e23": -0.25, "e24": 0.01, "e25": -0.01, "e26": -0.05, "e31": 0.13, "e32": 0.19, "e33": 0.01, "e34": 0.01, "e35": 0.1, "e36": 0.07}, "d_pC_per_N": null}, "structure": {"cell": {"a": 4.846, "b": 8.372, "c": 8.674, "alpha": 89.61, "beta": 89.75, "gamma": 89.21}, "sites": [["Ca", "1a", 0.0194, 0.0132, -0.0132], ["Al", "1a", 0.0005, 0.8516, 0.6662], ["Al", "1a", 0.7959, 0.717, 0.1661], ["Si", "1a", 0.0412, 0.2319, 0.6693], ["Si", "1a", 0.2878, 0.2118, 0.3312], ["Si", "1a", 0.3, 0.8496, 0.3336], ["Si", "1a", 0.5184, 0.7317, 0.8471], ["Si", "1a", 0.5586, 0.3628, 0.8394], ["Si", "1a", 0.7839, 0.3459, 0.1596], ["O", "1a", 0.0371, 0.2193, 0.2026], ["O", "1a", 0.0796, 0.8428, 0.1909], ["O", "1a", 0.1589, 0.2596, 0.4969], ["O", "1a", 0.1447, 0.8226, 0.4918], ["O", "1a", 0.2215, 0.8202, 0.8274], ["O", "1a", 0.2882, 0.2595, 0.7954], ["O", "1a", 0.4164, 0.0351, 0.3245], ["O", "1a", 0.4682, 0.5408, 0.884], ["O", "1a", 0.5308, 0.332, 0.2812], ["O", "1a", 0.5522, 0.7304, 0.3078], ["O", "1a", 0.6702, 0.8125, -0.0049], ["O", "1a", 0.6871, 0.2685, 0.9924], ["O", "1a", 0.703, 0.748, 0.6965], ["O", "1a", 0.7903, 0.3575, 0.7044], ["O", "1a", 0.8968, 0.5199, 0.1403], ["O", "1a", 0.9309, 0.0567, 0.7088]], "relaxed_in": "r²SCAN", "starting_structure": "a calculated one from the Materials Project"}, "ground_state": {"method": "r²SCAN", "program": "dft", "energy_above_hull_meV_per_atom": 43, "magnetic_order": "none"}, "notes_on_the_results": {"notes": ["Elastic constants, with the atoms free and no field: C₁₁ = 60.7, C₁₂ = 4.7, C₁₃ = 0.2, C₂₂ = 62.7, C₂₃ = 9.5, C₃₃ = 96.7, C₄₄ = 26.3, C₅₅ = 32.8 and C₆₆ = 29.5 GPa, among others.", "The longitudinal e is largest in size along (x, y, z) = (0.53, 0.83, −0.17), at −0.51 C/m². Of that, +0.01 comes from the electrons with the atoms held, and −0.52 from the atoms' shifts, to which the vibration at 73 cm⁻¹ (64% O, 16% Si and 11% Ca, by kinetic energy) gives −0.37.", "A plate's most nearly longitudinal thickness vibration has a coupling k² of up to 8.4%, with the plate's normal along (x, y, z) = (0.63, 0.67, 0.39). Along it, the static permittivity with the cell held is 4.9, and the stiffness against stretching is 25 GPa. A shear thickness vibration's k² is too unsure to count as a result, since a small error in the forces would change it by more than a quarter.", "A clamped film's transverse coefficient e₃₁,f is too unsure to count as a result, since a small error in the forces would change it by more than a quarter.", "The strain coefficients d are too unsure to count one by one, since together they would change by more than a quarter with C₁₁, C₂₂, … C₆₆ each 1 GPa stiffer and the vibrations stiffer by their likely error. Most of that change comes from the vibrations, the lowest of which is at 44 cm⁻¹. So stiffened, the largest longitudinal d would be 9.4 pC/N, a plate's largest voltage coefficient g would be 201 mV m/N and the largest shear coefficient would be 11.6 pC/N. The hydrostatic coefficient is too unsure to count as a result, since a small error in the forces would change it by more than a quarter.", "Those oversensitive figures came out as follows: the shear k² 9.5%, e₃₁,f 0.52 C/m², e₃₁,f²/ε 5.7 GPa, the largest longitudinal d 16.6 pC/N, a plate's largest g 321.7 mV m/N, the largest shear coefficient 20.9 pC/N and the hydrostatic coefficient 23.3 pC/N."]}, "run_times": {"this_property": ["r²SCAN DFPT Γ-point phonons, permittivity and Born charges with their ground state (25 atoms, 24 k-points, further k-points of its own for the field's response): 53 s on 16 vCPUs (AMD EPYC).", "r²SCAN single point with Berry-phase polarisation, 13 runs (25 atoms, 45 k-points): 12 to 26 s each on 16 vCPUs (Intel Xeon), summing to 3.6 min.", "Together these used 71 vCPU-minutes."]}}